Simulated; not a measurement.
{"material": "amorphous Ti₀.₉B₀.₁O₁.₉₅ on GaN", "family": "amorphous insulators on GaN and silicon carbide", "design": {"channel": "GaN", "host": "Ti", "guest": "B", "share": 0.1, "nitrogen": 0}, "what": "one periodic stack of amorphous Ti₀.₉B₀.₁O₁.₉₅ and GaN(0001), with two interfaces", "formula": "Ga120Ti34B4H18N120O83", "method": "Quenched from the melt with the learned potential PET-MAD, and partly relaxed in r²SCAN with the channel's inner planes held. The barriers use this stack's line-up, HSE06 edges for the channel, and dielectric-dependent PBE0 edges for the vibrating glass. The channel is two mirrored halves, whose backs are capped with hydrogen and face each other across a gap.", "check_against_measurements": {"summary": "Barriers for holes were compared with 18 photoemission values from three groups, mostly of simple oxides on GaN. A change of insulator within one group's values was 0.63 eV off, against 1.03 eV for predicting no change, but among the metal oxides alone it was hardly better than predicting no change. Barriers for electrons failed the same check (1.6 eV off, no better than no change), and oxynitrides, the interface's own dipole and the other properties are unchecked.", "properties": {"barrier for holes": {"bar": "missed, with an error in a change of 0.63 eV, where 0.5 was allowed and predicting no change gives 1.03", "least_change_taken_as_resolved": "0.65 eV"}}, "failed": {"barrier for electrons": "an error in a change of 1.63 eV, against a bar of 0.50 and 1.60 for predicting no change"}}, "known_limit": "Against 12 measured cases on GaN and SiC, ten of this method's conduction edges were within about 0.8 eV, as often high as low. MgO's was about 3 eV too low, and that of an oxide of Al and Ti 1.5 eV too high. So a change in the barrier for electrons between insulators was no better than predicting none.", "caveats": ["By our own rule, a cell is partly crystallised if its cations' strongest Bragg peak is over half a perfect crystal's. Glassy ones have 0.15 to 0.4 of it, and some lie between.", "The hybrid's gaps of these glasses can miss those of real films by about 2 eV either way. Silica's is 9.9 eV against a measured 8.9 (Afanas'ev and Stesmans, 2000), and MgO's barriers on GaN are 2.3 eV for holes and 0.1 for electrons, against a measured 1.2 and 2.8 (Supardan and colleagues, 2019)."], "against_photoemission": "This very pair wasn't compared. In the check's TiO₂ on GaN, the insulator's conduction edge over the channel's valence edge is 0.53 eV above one group's measured value, and the barrier for holes is 0.34 eV above one group's measured value. This design may miss by another amount.", "quench_ps": 13.8, "partly_crystallised": false, "strongest_bragg_peak_of_the_cations": 0.21, "barriers_ev": {"electrons": 0.54, "holes": 0.973}, "r2scan_gap_at_one_k_point_ev": 1.785, "largest_force_left_ev_angstrom": 0.367, "structure_from_learned_potential": {"lattice_angstrom": [[9.567, 5.524, 0.0], [-9.567, 5.524, 0.0], [0.0, 0.0, 46.078]], "sites_fractional": [["Ga", 0.9977, 0.4965, 0.6095], ["Ga", 0.1583, 0.8264, 0.6091], ["Ga", 0.0035, 0.0029, 0.6074], ["Ga", 0.1751, 0.3374, 0.6077], ["Ga", 0.3323, 0.6683, 0.6074], ["Ga", 0.3329, 0.1663, 0.6083], ["Ga", 0.4978, 0.4993, 0.6071], ["Ga", 0.6686, 0.8387, 0.6061], ["Ga", 0.4978, 0.999, 0.609], ["Ga", 0.661, 0.3307, 0.6092], ["Ga", 0.8309, 0.6655, 0.6087], ["Ga", 0.8327, 0.1662, 0.6093], ["N", 0.1622, 0.6625, 0.5948], ["N", 0.328, 0.9943, 0.5959], ["N", 0.1704, 0.1699, 0.5938], ["N", 0.3368, 0.506, 0.5932], ["N", 0.4985, 0.8352, 0.5941], ["N", 0.4977, 0.3327, 0.5941], ["N", 0.6661, 0.6683, 0.5953], ["N", 0.8387, 0.0053, 0.594], ["N", 0.6651, 0.1663, 0.5952], ["N", 0.8302, 0.4968, 0.5954], ["N", 0.9954, 0.8312, 0.5945], ["N", 0.0023, 0.3324, 0.5963], ["Ga", 0.1658, 0.6659, 0.5526], ["Ga", 0.3325, 0.9989, 0.553], ["Ga", 0.1675, 0.1673, 0.5521], ["Ga", 0.3338, 0.5009, 0.5517], ["Ga", 0.4993, 0.8337, 0.5521], ["Ga", 0.4997, 0.3329, 0.5522], ["Ga", 0.6668, 0.6667, 0.5525], ["Ga", 0.8348, 0.0016, 0.5521], ["Ga", 0.6665, 0.1667, 0.5528], ["Ga", 0.833, 0.4994, 0.5529], ["Ga", 0.9994, 0.8329, 0.5524], ["Ga", 0.0003, 0.3333, 0.5531], ["N", 0.0, 0.5, 0.5387], ["N", 0.1667, 0.8333, 0.5387], ["N", 0.0, 0.0, 0.5387], ["N", 0.1667, 0.3333, 0.5387], ["N", 0.3333, 0.6667, 0.5387], ["N", 0.3333, 0.1667, 0.5387], ["N", 0.5, 0.5, 0.5387], ["N", 0.6667, 0.8333, 0.5387], ["N", 0.5, 0.0, 0.5387], ["N", 0.6667, 0.3333, 0.5387], ["N", 0.8333, 0.6667, 0.5387], ["N", 0.8333, 0.1667, 0.5387], ["Ga", 0.0, 0.5, 0.4962], ["Ga", 0.1667, 0.8333, 0.4962], ["Ga", 0.0, 0.0, 0.4962], ["Ga", 0.1667, 0.3333, 0.4962], ["Ga", 0.3333, 0.6667, 0.4962], ["Ga", 0.3333, 0.1667, 0.4962], ["Ga", 0.5, 0.5, 0.4962], ["Ga", 0.6667, 0.8333, 0.4962], ["Ga", 0.5, 0.0, 0.4962], ["Ga", 0.6667, 0.3333, 0.4962], ["Ga", 0.8333, 0.6667, 0.4962], ["Ga", 0.8333, 0.1667, 0.4962], ["N", 0.1667, 0.6667, 0.4823], ["N", 0.3333, 1.0, 0.4823], ["N", 0.1667, 0.1667, 0.4823], ["N", 0.3333, 0.5, 0.4823], ["N", 0.5, 0.8333, 0.4823], ["N", 0.5, 0.3333, 0.4823], ["N", 0.6667, 0.6667, 0.4823], ["N", 0.8333, 1.0, 0.4823], ["N", 0.6667, 0.1667, 0.4823], ["N", 0.8333, 0.5, 0.4823], ["N", 0.0, 0.8333, 0.4823], ["N", 1.0, 0.3333, 0.4823], ["Ga", 0.1667, 0.6667, 0.4398], ["Ga", 0.3333, 1.0, 0.4398], ["Ga", 0.1667, 0.1667, 0.4398], ["Ga", 0.3333, 0.5, 0.4398], ["Ga", 0.5, 0.8333, 0.4398], ["Ga", 0.5, 0.3333, 0.4398], ["Ga", 0.6667, 0.6667, 0.4398], ["Ga", 0.8333, 1.0, 0.4398], ["Ga", 0.6667, 0.1667, 0.4398], ["Ga", 0.8333, 0.5, 0.4398], ["Ga", 0.0, 0.8333, 0.4398], ["Ga", 1.0, 0.3333, 0.4398], ["N", 0.0, 0.5, 0.4259], ["N", 0.1667, 0.8333, 0.4259], ["N", 0.0, 0.0, 0.4259], ["N", 0.1667, 0.3333, 0.4259], ["N", 0.3333, 0.6667, 0.4259], ["N", 0.3333, 0.1667, 0.4259], ["N", 0.5, 0.5, 0.4259], ["N", 0.6667, 0.8333, 0.4259], ["N", 0.5, 0.0, 0.4259], ["N", 0.6667, 0.3333, 0.4259], ["N", 0.8333, 0.6667, 0.4259], ["N", 0.8333, 0.1667, 0.4259], ["Ga", 0.0, 0.5, 0.3835], ["Ga", 0.1667, 0.8333, 0.3835], ["Ga", 0.0, 0.0, 0.3835], ["Ga", 0.1667, 0.3333, 0.3835], ["Ga", 0.3333, 0.6667, 0.3835], ["Ga", 0.3333, 0.1667, 0.3835], ["Ga", 0.5, 0.5, 0.3835], ["Ga", 0.6667, 0.8333, 0.3835], ["Ga", 0.5, 0.0, 0.3835], ["Ga", 0.6667, 0.3333, 0.3835], ["Ga", 0.8333, 0.6667, 0.3835], ["Ga", 0.8333, 0.1667, 0.3835], ["N", 0.1667, 0.6667, 0.3696], ["N", 0.3333, 1.0, 0.3696], ["N", 0.1667, 0.1667, 0.3696], ["N", 0.3333, 0.5, 0.3696], ["N", 0.5, 0.8333, 0.3696], ["N", 0.5, 0.3333, 0.3696], ["N", 0.6667, 0.6667, 0.3696], ["N", 0.8333, 1.0, 0.3696], ["N", 0.6667, 0.1667, 0.3696], ["N", 0.8333, 0.5, 0.3696], ["N", 0.0, 0.8333, 0.3696], ["N", 1.0, 0.3333, 0.3696], ["H", 0.3333, 1.0, 0.3474], ["H", 0.1667, 0.1667, 0.3474], ["H", 0.3333, 0.5, 0.3474], ["H", 0.5, 0.8333, 0.3474], ["H", 0.6667, 0.6667, 0.3474], ["H", 0.6667, 0.1667, 0.3474], ["H", 0.8333, 0.5, 0.3474], ["H", 0.0, 0.8333, 0.3474], ["H", 1.0, 0.3333, 0.3474], ["Ga", 0.9991, 0.5017, 0.0004], ["Ga", 0.171, 0.8345, 0.0008], ["Ga", 0.0024, 0.0056, 0.9989], ["Ga", 0.1643, 0.3334, 0.9989], ["Ga", 0.3333, 0.6674, 0.9991], ["Ga", 0.3361, 0.1647, 0.9989], ["Ga", 0.4993, 0.5009, 0.0004], ["Ga", 0.6687, 0.8355, 0.0038], ["Ga", 0.5047, 0.0053, 0.001], ["Ga", 0.67, 0.3376, 0.9977], ["Ga", 0.8355, 0.6713, 0.0025], ["Ga", 0.8301, 0.164, 0.9998], ["N", 0.1669, 0.6658, 0.0143], ["N", 0.3368, 0.0009, 0.0151], ["N", 0.1721, 0.1708, 0.0131], ["N", 0.3311, 0.4994, 0.0134], ["N", 0.4984, 0.8338, 0.0141], ["N", 0.5019, 0.3343, 0.0127], ["N", 0.6665, 0.6671, 0.0154], ["N", 0.8358, 0.0017, 0.0152], ["N", 0.6691, 0.1726, 0.014], ["N", 0.8344, 0.503, 0.0145], ["N", 0.0049, 0.8396, 0.0134], ["N", 0.9969, 0.3327, 0.0136], ["Ga", 0.1668, 0.6664, 0.0562], ["Ga", 0.334, 0.0005, 0.0566], ["Ga", 0.168, 0.1676, 0.0556], ["Ga", 0.3326, 0.4997, 0.0558], ["Ga", 0.4988, 0.8331, 0.0565], ["Ga", 0.5005, 0.333, 0.0554], ["Ga", 0.6663, 0.6661, 0.0571], ["Ga", 0.8346, 0.001, 0.0568], ["Ga", 0.6674, 0.1681, 0.0561], ["Ga", 0.8332, 0.4995, 0.0564], ["Ga", 0.0013, 0.8351, 0.0561], ["Ga", 0.9996, 0.3331, 0.0559], ["N", 0.0, 0.5, 0.0703], ["N", 0.1667, 0.8333, 0.0703], ["N", 0.0, 0.0, 0.0703], ["N", 0.1667, 0.3333, 0.0703], ["N", 0.3333, 0.6667, 0.0703], ["N", 0.3333, 0.1667, 0.0703], ["N", 0.5, 0.5, 0.0703], ["N", 0.6667, 0.8333, 0.0703], ["N", 0.5, 0.0, 0.0703], ["N", 0.6667, 0.3333, 0.0703], ["N", 0.8333, 0.6667, 0.0703], ["N", 0.8333, 0.1667, 0.0703], ["Ga", 0.0, 0.5, 0.1127], ["Ga", 0.1667, 0.8333, 0.1127], ["Ga", 0.0, 0.0, 0.1127], ["Ga", 0.1667, 0.3333, 0.1127], ["Ga", 0.3333, 0.6667, 0.1127], ["Ga", 0.3333, 0.1667, 0.1127], ["Ga", 0.5, 0.5, 0.1127], ["Ga", 0.6667, 0.8333, 0.1127], ["Ga", 0.5, 0.0, 0.1127], ["Ga", 0.6667, 0.3333, 0.1127], ["Ga", 0.8333, 0.6667, 0.1127], ["Ga", 0.8333, 0.1667, 0.1127], ["N", 0.1667, 0.6667, 0.1266], ["N", 0.3333, 1.0, 0.1266], ["N", 0.1667, 0.1667, 0.1266], ["N", 0.3333, 0.5, 0.1266], ["N", 0.5, 0.8333, 0.1266], ["N", 0.5, 0.3333, 0.1266], ["N", 0.6667, 0.6667, 0.1266], ["N", 0.8333, 1.0, 0.1266], ["N", 0.6667, 0.1667, 0.1266], ["N", 0.8333, 0.5, 0.1266], ["N", 0.0, 0.8333, 0.1266], ["N", 1.0, 0.3333, 0.1266], ["Ga", 0.1667, 0.6667, 0.1691], ["Ga", 0.3333, 1.0, 0.1691], ["Ga", 0.1667, 0.1667, 0.1691], ["Ga", 0.3333, 0.5, 0.1691], ["Ga", 0.5, 0.8333, 0.1691], ["Ga", 0.5, 0.3333, 0.1691], ["Ga", 0.6667, 0.6667, 0.1691], ["Ga", 0.8333, 1.0, 0.1691], ["Ga", 0.6667, 0.1667, 0.1691], ["Ga", 0.8333, 0.5, 0.1691], ["Ga", 0.0, 0.8333, 0.1691], ["Ga", 1.0, 0.3333, 0.1691], ["N", 0.0, 0.5, 0.183], ["N", 0.1667, 0.8333, 0.183], ["N", 0.0, 0.0, 0.183], ["N", 0.1667, 0.3333, 0.183], ["N", 0.3333, 0.6667, 0.183], ["N", 0.3333, 0.1667, 0.183], ["N", 0.5, 0.5, 0.183], ["N", 0.6667, 0.8333, 0.183], ["N", 0.5, 0.0, 0.183], ["N", 0.6667, 0.3333, 0.183], ["N", 0.8333, 0.6667, 0.183], ["N", 0.8333, 0.1667, 0.183], ["Ga", 0.0, 0.5, 0.2255], ["Ga", 0.1667, 0.8333, 0.2255], ["Ga", 0.0, 0.0, 0.2255], ["Ga", 0.1667, 0.3333, 0.2255], ["Ga", 0.3333, 0.6667, 0.2255], ["Ga", 0.3333, 0.1667, 0.2255], ["Ga", 0.5, 0.5, 0.2255], ["Ga", 0.6667, 0.8333, 0.2255], ["Ga", 0.5, 0.0, 0.2255], ["Ga", 0.6667, 0.3333, 0.2255], ["Ga", 0.8333, 0.6667, 0.2255], ["Ga", 0.8333, 0.1667, 0.2255], ["N", 0.1667, 0.6667, 0.2393], ["N", 0.3333, 1.0, 0.2393], ["N", 0.1667, 0.1667, 0.2393], ["N", 0.3333, 0.5, 0.2393], ["N", 0.5, 0.8333, 0.2393], ["N", 0.5, 0.3333, 0.2393], ["N", 0.6667, 0.6667, 0.2393], ["N", 0.8333, 1.0, 0.2393], ["N", 0.6667, 0.1667, 0.2393], ["N", 0.8333, 0.5, 0.2393], ["N", 0.0, 0.8333, 0.2393], ["N", 1.0, 0.3333, 0.2393], ["H", 0.3333, 1.0, 0.2615], ["H", 0.1667, 0.1667, 0.2615], ["H", 0.3333, 0.5, 0.2615], ["H", 0.5, 0.8333, 0.2615], ["H", 0.6667, 0.6667, 0.2615], ["H", 0.6667, 0.1667, 0.2615], ["H", 0.8333, 0.5, 0.2615], ["H", 0.0, 0.8333, 0.2615], ["H", 1.0, 0.3333, 0.2615], ["O", 0.4128, 0.4925, 0.8869], ["O", 0.1461, 0.0683, 0.7897], ["O", 0.6225, 0.3206, 0.6489], ["Ti", 0.969, 0.6345, 0.6686], ["B", 0.3691, 0.3648, 0.876], ["Ti", 0.3437, 0.9817, 0.9426], ["O", 0.4557, 0.2085, 0.7546], ["O", 0.8003, 0.4694, 0.6883], ["Ti", 0.8033, 0.4581, 0.7674], ["O", 0.8103, 0.6335, 0.6493], ["O", 0.2364, 0.6119, 0.9124], ["O", 0.6894, 0.0401, 0.8154], ["Ti", 0.1713, 0.3671, 0.7087], ["Ti", 0.0855, 0.5457, 0.7388], ["O", 0.3075, 0.3491, 0.7381], ["O", 0.903, 0.838, 0.8897], ["O", 0.8936, 0.4527, 0.7359], ["Ti", 0.1531, 0.2539, 0.7701], ["O", 0.8082, 0.9444, 0.7041], ["O", 0.9935, 0.3255, 0.9156], ["O", 0.5368, 0.5553, 0.7889], ["O", 0.3233, 0.2513, 0.8933], ["O", 0.7061, 0.285, 0.7825], ["O", 0.5171, 0.7334, 0.7434], ["Ti", 0.5288, 0.1373, 0.7806], ["O", 0.1788, 0.5495, 0.7045], ["O", 0.9227, 0.5677, 0.9049], ["B", 0.3313, 0.7001, 0.9321], ["Ti", 0.3489, 0.689, 0.6846], ["Ti", 0.8403, 0.3118, 0.6782], ["O", 0.0479, 0.0217, 0.6456], ["O", 0.9674, 0.4796, 0.6503], ["O", 0.6566, 0.1638, 0.6917], ["Ti", 0.5679, 0.6577, 0.8757], ["O", 0.5126, 0.5282, 0.9611], ["O", 0.7724, 0.0268, 0.9121], ["Ti", 0.8749, 0.1648, 0.8238], ["Ti", 0.8506, 0.655, 0.8821], ["Ti", 0.6547, 0.997, 0.6691], ["O", 0.6443, 0.6187, 0.698], ["O", 0.0304, 0.0972, 0.9039], ["O", 0.1222, 0.3304, 0.9595], ["Ti", 0.4804, 0.359, 0.736], ["O", 0.1363, 0.8547, 0.7988], ["B", 0.356, 0.4501, 0.6594], ["O", 0.0433, 0.6868, 0.7071], ["O", 0.9431, 0.6895, 0.8471], ["O", 0.1834, 0.0595, 0.8517], ["O", 0.7066, 0.565, 0.9166], ["O", 0.9956, 0.5181, 0.9597], ["O", 0.6598, 0.4867, 0.751], ["O", 0.6654, 0.8309, 0.9633], ["O", 0.5446, 0.8202, 0.6903], ["Ti", 0.1888, 0.859, 0.7169], ["O", 0.367, 0.3456, 0.8454], ["O", 0.3531, 0.1296, 0.9606], ["O", 0.3093, 0.3052, 0.7947], ["Ti", 0.1069, 0.4687, 0.9361], ["O", 0.5097, 0.0142, 0.6502], ["O", 0.9218, 0.0812, 0.8507], ["O", 0.4551, 0.7996, 0.7998], ["O", 0.7361, 0.8155, 0.8022], ["Ti", 0.9665, 0.1596, 0.9382], ["Ti", 0.6149, 0.8479, 0.8228], ["O", 0.8113, 0.1734, 0.6496], ["Ti", 0.2855, 0.1611, 0.8214], ["Ti", 0.0737, 0.4586, 0.8124], ["Ti", 0.4166, 0.8001, 0.763], ["Ti", 0.1742, 0.0767, 0.6734], ["O", 0.1044, 0.9109, 0.7504], ["O", 0.2567, 0.9813, 0.9081], ["O", 0.1007, 0.7705, 0.6471], ["O", 0.3416, 0.1508, 0.6485], ["O", 0.3507, 0.4972, 0.6871], ["O", 0.53, 0.0175, 0.9606], ["Ti", 0.1809, 0.0739, 0.8914], ["Ti", 0.0228, 0.6843, 0.8148], ["O", 0.6762, 0.8615, 0.8615], ["O", 0.3105, 0.6389, 0.9596], ["O", 0.3225, 0.0501, 0.6971], ["O", 0.9734, 0.3047, 0.6966], ["O", 0.5144, 0.3277, 0.6978], ["Ti", 0.4861, 0.1568, 0.6755], ["O", 0.2515, 0.4981, 0.8015], ["O", 0.6802, 0.5984, 0.8629], ["O", 0.6829, 0.8993, 0.6433], ["O", 0.0198, 0.2465, 0.7961], ["O", 0.4879, 0.4892, 0.6479], ["O", 0.0316, 0.1159, 0.7448], ["O", 0.9234, 0.3376, 0.8356], ["O", 0.3117, 0.8206, 0.6984], ["Ti", 0.8517, 0.9704, 0.8831], ["O", 0.48, 0.6504, 0.839], ["O", 0.8072, 0.1251, 0.9604], ["O", 0.0045, 0.0477, 0.9607], ["O", 0.0576, 0.9209, 0.6986], ["O", 0.9987, 0.5239, 0.7844], ["Ti", 0.7166, 0.6758, 0.7786], ["O", 0.3292, 0.6792, 0.6471], ["Ti", 0.6532, 0.7709, 0.715], ["Ti", 0.3987, 0.4913, 0.8153], ["Ti", 0.9522, 0.95, 0.7269], ["O", 0.8443, 0.625, 0.7906], ["O", 0.4932, 0.9866, 0.7584], ["Ti", 0.6558, 0.6589, 0.9422], ["O", 0.6107, 0.7463, 0.9127], ["O", 0.8251, 0.6729, 0.9624], ["O", 0.4322, 0.8359, 0.9253], ["O", 0.2242, 0.7277, 0.7508], ["O", 0.1176, 0.3976, 0.7474], ["O", 0.4208, 0.121, 0.8121], ["O", 0.1614, 0.2114, 0.6918], ["B", 0.1272, 0.943, 0.7796], ["Ti", 0.6269, 0.9383, 0.9392], ["O", 0.2095, 0.8417, 0.962], ["Ti", 0.8321, 0.5268, 0.9406], ["Ti", 0.6577, 0.4887, 0.6742], ["O", 0.7973, 0.7897, 0.7448], ["O", 0.234, 0.3707, 0.6454], ["O", 0.7066, 0.3699, 0.9585], ["O", 0.129, 0.6185, 0.8312]]}, "structure_after_r2scan": {"lattice_angstrom": [[9.567, 5.524, 0.0], [-9.567, 5.524, 0.0], [0.0, 0.0, 46.078]], "sites_fractional": [["Ga", 0.9985, 0.4958, 0.6095], ["Ga", 0.1602, 0.8262, 0.6096], ["Ga", 0.0045, 0.0019, 0.607], ["Ga", 0.1768, 0.3378, 0.608], ["Ga", 0.3326, 0.6682, 0.608], ["Ga", 0.3347, 0.166, 0.6076], ["Ga", 0.4996, 0.4984, 0.607], ["Ga", 0.6688, 0.8367, 0.6061], ["Ga", 0.4995, 0.9982, 0.6095], ["Ga", 0.6635, 0.3302, 0.6086], ["Ga", 0.8325, 0.6644, 0.6092], ["Ga", 0.8342, 0.1651, 0.6092], ["N", 0.1629, 0.6621, 0.5949], ["N", 0.3298, 0.9936, 0.5958], ["N", 0.1717, 0.1703, 0.5938], ["N", 0.3386, 0.5068, 0.5934], ["N", 0.4993, 0.8344, 0.5944], ["N", 0.5001, 0.3327, 0.5939], ["N", 0.6678, 0.6672, 0.5954], ["N", 0.8387, 0.0036, 0.594], ["N", 0.6666, 0.1651, 0.5951], ["N", 0.832, 0.4968, 0.5952], ["N", 0.9969, 0.8299, 0.5947], ["N", 0.0036, 0.3319, 0.5962], ["Ga", 0.1659, 0.666, 0.5527], ["Ga", 0.3327, 0.9985, 0.553], ["Ga", 0.1677, 0.1676, 0.5521], ["Ga", 0.334, 0.5012, 0.5519], ["Ga", 0.4992, 0.8337, 0.5523], ["Ga", 0.5001, 0.3331, 0.552], ["Ga", 0.6673, 0.6666, 0.5525], ["Ga", 0.8348, 0.0015, 0.5521], ["Ga", 0.6665, 0.1664, 0.5528], ["Ga", 0.8332, 0.4995, 0.5528], ["Ga", 0.9996, 0.8325, 0.5525], ["Ga", 0.0006, 0.3333, 0.5531], ["N", 0.0, 0.5, 0.5387], ["N", 0.1667, 0.8333, 0.5387], ["N", 0.0, 0.0, 0.5387], ["N", 0.1667, 0.3333, 0.5387], ["N", 0.3333, 0.6667, 0.5387], ["N", 0.3333, 0.1667, 0.5387], ["N", 0.5, 0.5, 0.5387], ["N", 0.6667, 0.8333, 0.5387], ["N", 0.5, 0.0, 0.5387], ["N", 0.6667, 0.3333, 0.5387], ["N", 0.8333, 0.6667, 0.5387], ["N", 0.8333, 0.1667, 0.5387], ["Ga", 0.0, 0.5, 0.4962], ["Ga", 0.1667, 0.8333, 0.4962], ["Ga", 0.0, 0.0, 0.4962], ["Ga", 0.1667, 0.3333, 0.4962], ["Ga", 0.3333, 0.6667, 0.4962], ["Ga", 0.3333, 0.1667, 0.4962], ["Ga", 0.5, 0.5, 0.4962], ["Ga", 0.6667, 0.8333, 0.4962], ["Ga", 0.5, 0.0, 0.4962], ["Ga", 0.6667, 0.3333, 0.4962], ["Ga", 0.8333, 0.6667, 0.4962], ["Ga", 0.8333, 0.1667, 0.4962], ["N", 0.1667, 0.6667, 0.4823], ["N", 0.3333, 1.0, 0.4823], ["N", 0.1667, 0.1667, 0.4823], ["N", 0.3333, 0.5, 0.4823], ["N", 0.5, 0.8333, 0.4823], ["N", 0.5, 0.3333, 0.4823], ["N", 0.6667, 0.6667, 0.4823], ["N", 0.8333, 1.0, 0.4823], ["N", 0.6667, 0.1667, 0.4823], ["N", 0.8333, 0.5, 0.4823], ["N", 0.0, 0.8333, 0.4823], ["N", 1.0, 0.3333, 0.4823], ["Ga", 0.1667, 0.6667, 0.4398], ["Ga", 0.3333, 1.0, 0.4398], ["Ga", 0.1667, 0.1667, 0.4398], ["Ga", 0.3333, 0.5, 0.4398], ["Ga", 0.5, 0.8333, 0.4398], ["Ga", 0.5, 0.3333, 0.4398], ["Ga", 0.6667, 0.6667, 0.4398], ["Ga", 0.8333, 1.0, 0.4398], ["Ga", 0.6667, 0.1667, 0.4398], ["Ga", 0.8333, 0.5, 0.4398], ["Ga", 0.0, 0.8333, 0.4398], ["Ga", 1.0, 0.3333, 0.4398], ["N", 0.0, 0.5, 0.4259], ["N", 0.1667, 0.8333, 0.4259], ["N", 0.0, 0.0, 0.4259], ["N", 0.1667, 0.3333, 0.4259], ["N", 0.3333, 0.6667, 0.4259], ["N", 0.3333, 0.1667, 0.4259], ["N", 0.5, 0.5, 0.4259], ["N", 0.6667, 0.8333, 0.4259], ["N", 0.5, 0.0, 0.4259], ["N", 0.6667, 0.3333, 0.4259], ["N", 0.8333, 0.6667, 0.4259], ["N", 0.8333, 0.1667, 0.4259], ["Ga", 0.0, 0.5, 0.3835], ["Ga", 0.1667, 0.8333, 0.3835], ["Ga", 0.0, 0.0, 0.3835], ["Ga", 0.1667, 0.3333, 0.3835], ["Ga", 0.3333, 0.6667, 0.3835], ["Ga", 0.3333, 0.1667, 0.3835], ["Ga", 0.5, 0.5, 0.3835], ["Ga", 0.6667, 0.8333, 0.3835], ["Ga", 0.5, 0.0, 0.3835], ["Ga", 0.6667, 0.3333, 0.3835], ["Ga", 0.8333, 0.6667, 0.3835], ["Ga", 0.8333, 0.1667, 0.3835], ["N", 0.1667, 0.6667, 0.3696], ["N", 0.3333, 1.0, 0.3696], ["N", 0.1667, 0.1667, 0.3696], ["N", 0.3333, 0.5, 0.3696], ["N", 0.5, 0.8333, 0.3696], ["N", 0.5, 0.3333, 0.3696], ["N", 0.6667, 0.6667, 0.3696], ["N", 0.8333, 1.0, 0.3696], ["N", 0.6667, 0.1667, 0.3696], ["N", 0.8333, 0.5, 0.3696], ["N", 0.0, 0.8333, 0.3696], ["N", 1.0, 0.3333, 0.3696], ["H", 0.3333, 1.0, 0.3474], ["H", 0.1667, 0.1667, 0.3474], ["H", 0.3333, 0.5, 0.3474], ["H", 0.5, 0.8333, 0.3474], ["H", 0.6667, 0.6667, 0.3474], ["H", 0.6667, 0.1667, 0.3474], ["H", 0.8333, 0.5, 0.3474], ["H", 0.0, 0.8333, 0.3474], ["H", 1.0, 0.3333, 0.3474], ["Ga", 0.9979, 0.5003, 0.0003], ["Ga", 0.1697, 0.8334, 0.001], ["Ga", 0.0009, 0.0043, 0.9992], ["Ga", 0.1628, 0.3317, 0.9991], ["Ga", 0.3314, 0.6655, 0.9994], ["Ga", 0.3349, 0.1636, 0.9992], ["Ga", 0.4973, 0.499, 0.0015], ["Ga", 0.6673, 0.8341, 0.0039], ["Ga", 0.5032, 0.0037, 0.0014], ["Ga", 0.6683, 0.3347, 0.9989], ["Ga", 0.8342, 0.6692, 0.0023], ["Ga", 0.8291, 0.1626, 0.9997], ["N", 0.1654, 0.6644, 0.0142], ["N", 0.3356, 0.9999, 0.0152], ["N", 0.1705, 0.1693, 0.0131], ["N", 0.3292, 0.498, 0.0137], ["N", 0.4972, 0.8324, 0.0142], ["N", 0.5006, 0.3325, 0.0131], ["N", 0.666, 0.6662, 0.0154], ["N", 0.8345, 0.0005, 0.0153], ["N", 0.6684, 0.1702, 0.0143], ["N", 0.8336, 0.5016, 0.0145], ["N", 0.0031, 0.8378, 0.0133], ["N", 0.9957, 0.3316, 0.0135], ["Ga", 0.1665, 0.6662, 0.0563], ["Ga", 0.3338, 0.0004, 0.0567], ["Ga", 0.1677, 0.1675, 0.0557], ["Ga", 0.3321, 0.4995, 0.056], ["Ga", 0.4985, 0.8329, 0.0565], ["Ga", 0.5002, 0.3326, 0.0558], ["Ga", 0.6666, 0.6662, 0.0572], ["Ga", 0.8344, 0.001, 0.0569], ["Ga", 0.6674, 0.1677, 0.0563], ["Ga", 0.8334, 0.4996, 0.0565], ["Ga", 0.001, 0.8348, 0.0561], ["Ga", 0.9993, 0.333, 0.0559], ["N", 0.0, 0.5, 0.0703], ["N", 0.1667, 0.8333, 0.0703], ["N", 0.0, 0.0, 0.0703], ["N", 0.1667, 0.3333, 0.0703], ["N", 0.3333, 0.6667, 0.0703], ["N", 0.3333, 0.1667, 0.0703], ["N", 0.5, 0.5, 0.0703], ["N", 0.6667, 0.8333, 0.0703], ["N", 0.5, 0.0, 0.0703], ["N", 0.6667, 0.3333, 0.0703], ["N", 0.8333, 0.6667, 0.0703], ["N", 0.8333, 0.1667, 0.0703], ["Ga", 0.0, 0.5, 0.1127], ["Ga", 0.1667, 0.8333, 0.1127], ["Ga", 0.0, 0.0, 0.1127], ["Ga", 0.1667, 0.3333, 0.1127], ["Ga", 0.3333, 0.6667, 0.1127], ["Ga", 0.3333, 0.1667, 0.1127], ["Ga", 0.5, 0.5, 0.1127], ["Ga", 0.6667, 0.8333, 0.1127], ["Ga", 0.5, 0.0, 0.1127], ["Ga", 0.6667, 0.3333, 0.1127], ["Ga", 0.8333, 0.6667, 0.1127], ["Ga", 0.8333, 0.1667, 0.1127], ["N", 0.1667, 0.6667, 0.1266], ["N", 0.3333, 1.0, 0.1266], ["N", 0.1667, 0.1667, 0.1266], ["N", 0.3333, 0.5, 0.1266], ["N", 0.5, 0.8333, 0.1266], ["N", 0.5, 0.3333, 0.1266], ["N", 0.6667, 0.6667, 0.1266], ["N", 0.8333, 1.0, 0.1266], ["N", 0.6667, 0.1667, 0.1266], ["N", 0.8333, 0.5, 0.1266], ["N", 0.0, 0.8333, 0.1266], ["N", 1.0, 0.3333, 0.1266], ["Ga", 0.1667, 0.6667, 0.1691], ["Ga", 0.3333, 1.0, 0.1691], ["Ga", 0.1667, 0.1667, 0.1691], ["Ga", 0.3333, 0.5, 0.1691], ["Ga", 0.5, 0.8333, 0.1691], ["Ga", 0.5, 0.3333, 0.1691], ["Ga", 0.6667, 0.6667, 0.1691], ["Ga", 0.8333, 1.0, 0.1691], ["Ga", 0.6667, 0.1667, 0.1691], ["Ga", 0.8333, 0.5, 0.1691], ["Ga", 0.0, 0.8333, 0.1691], ["Ga", 1.0, 0.3333, 0.1691], ["N", 0.0, 0.5, 0.183], ["N", 0.1667, 0.8333, 0.183], ["N", 0.0, 0.0, 0.183], ["N", 0.1667, 0.3333, 0.183], ["N", 0.3333, 0.6667, 0.183], ["N", 0.3333, 0.1667, 0.183], ["N", 0.5, 0.5, 0.183], ["N", 0.6667, 0.8333, 0.183], ["N", 0.5, 0.0, 0.183], ["N", 0.6667, 0.3333, 0.183], ["N", 0.8333, 0.6667, 0.183], ["N", 0.8333, 0.1667, 0.183], ["Ga", 0.0, 0.5, 0.2255], ["Ga", 0.1667, 0.8333, 0.2255], ["Ga", 0.0, 0.0, 0.2255], ["Ga", 0.1667, 0.3333, 0.2255], ["Ga", 0.3333, 0.6667, 0.2255], ["Ga", 0.3333, 0.1667, 0.2255], ["Ga", 0.5, 0.5, 0.2255], ["Ga", 0.6667, 0.8333, 0.2255], ["Ga", 0.5, 0.0, 0.2255], ["Ga", 0.6667, 0.3333, 0.2255], ["Ga", 0.8333, 0.6667, 0.2255], ["Ga", 0.8333, 0.1667, 0.2255], ["N", 0.1667, 0.6667, 0.2393], ["N", 0.3333, 1.0, 0.2393], ["N", 0.1667, 0.1667, 0.2393], ["N", 0.3333, 0.5, 0.2393], ["N", 0.5, 0.8333, 0.2393], ["N", 0.5, 0.3333, 0.2393], ["N", 0.6667, 0.6667, 0.2393], ["N", 0.8333, 1.0, 0.2393], ["N", 0.6667, 0.1667, 0.2393], ["N", 0.8333, 0.5, 0.2393], ["N", 0.0, 0.8333, 0.2393], ["N", 1.0, 0.3333, 0.2393], ["H", 0.3333, 1.0, 0.2615], ["H", 0.1667, 0.1667, 0.2615], ["H", 0.3333, 0.5, 0.2615], ["H", 0.5, 0.8333, 0.2615], ["H", 0.6667, 0.6667, 0.2615], ["H", 0.6667, 0.1667, 0.2615], ["H", 0.8333, 0.5, 0.2615], ["H", 0.0, 0.8333, 0.2615], ["H", 1.0, 0.3333, 0.2615], ["O", 0.3755, 0.4836, 0.8863], ["O", 0.1526, 0.0646, 0.7873], ["O", 0.6348, 0.3187, 0.6486], ["Ti", 0.9771, 0.6353, 0.6689], ["B", 0.3507, 0.3605, 0.8757], ["Ti", 0.3406, 0.982, 0.943], ["O", 0.4375, 0.1968, 0.7517], ["O", 0.8066, 0.4686, 0.6896], ["Ti", 0.789, 0.4615, 0.7703], ["O", 0.8159, 0.6309, 0.6495], ["O", 0.2259, 0.6107, 0.9133], ["O", 0.6862, 0.0334, 0.8198], ["Ti", 0.1776, 0.3631, 0.7087], ["Ti", 0.0915, 0.5404, 0.7379], ["O", 0.306, 0.3499, 0.7362], ["O", 0.8688, 0.8052, 0.8953], ["O", 0.9034, 0.4764, 0.7424], ["Ti", 0.1379, 0.2437, 0.7705], ["O", 0.7948, 0.9579, 0.6996], ["O", 0.9928, 0.3162, 0.9152], ["O", 0.5233, 0.5527, 0.7912], ["O", 0.3202, 0.2512, 0.8935], ["O", 0.6883, 0.2782, 0.7815], ["O", 0.5385, 0.7242, 0.7461], ["Ti", 0.5142, 0.1333, 0.7783], ["O", 0.1805, 0.5413, 0.7035], ["O", 0.8993, 0.5448, 0.9037], ["B", 0.3242, 0.6967, 0.9329], ["Ti", 0.3484, 0.6875, 0.6852], ["Ti", 0.8416, 0.312, 0.6776], ["O", 0.0485, 0.0194, 0.6451], ["O", 0.9723, 0.4796, 0.6502], ["O", 0.6603, 0.1621, 0.6913], ["Ti", 0.5425, 0.6448, 0.8771], ["O", 0.5066, 0.5234, 0.9622], ["O", 0.7682, 0.016, 0.9125], ["Ti", 0.875, 0.1461, 0.8262], ["Ti", 0.8159, 0.6274, 0.8838], ["Ti", 0.6746, 0.9954, 0.6702], ["O", 0.6483, 0.6164, 0.6972], ["O", 0.0238, 0.0777, 0.9037], ["O", 0.1172, 0.3225, 0.9598], ["Ti", 0.4751, 0.3533, 0.7338], ["O", 0.1141, 0.8422, 0.7992], ["B", 0.362, 0.4531, 0.6593], ["O", 0.0537, 0.6891, 0.7062], ["O", 0.8971, 0.6824, 0.8472], ["O", 0.1847, 0.0563, 0.8511], ["O", 0.685, 0.539, 0.9186], ["O", 0.9889, 0.5094, 0.9594], ["O", 0.6432, 0.4838, 0.7507], ["O", 0.6598, 0.8266, 0.9636], ["O", 0.5413, 0.8129, 0.6907], ["Ti", 0.1981, 0.8723, 0.7146], ["O", 0.3518, 0.3415, 0.8452], ["O", 0.3473, 0.1283, 0.9607], ["O", 0.294, 0.3075, 0.7945], ["Ti", 0.102, 0.4604, 0.9364], ["O", 0.5143, 0.0134, 0.6503], ["O", 0.9178, 0.0498, 0.8506], ["O", 0.4504, 0.7906, 0.7995], ["O", 0.7245, 0.8162, 0.8005], ["Ti", 0.9614, 0.1502, 0.9381], ["Ti", 0.6077, 0.8425, 0.8241], ["O", 0.8161, 0.1666, 0.6496], ["Ti", 0.2787, 0.1599, 0.8203], ["Ti", 0.0587, 0.4719, 0.8241], ["Ti", 0.419, 0.79, 0.7628], ["Ti", 0.1805, 0.0783, 0.6716], ["O", 0.1647, 0.9186, 0.7504], ["O", 0.2575, 0.98, 0.9078], ["O", 0.1097, 0.7767, 0.6481], ["O", 0.347, 0.1558, 0.6474], ["O", 0.3592, 0.5006, 0.6871], ["O", 0.525, 0.0153, 0.9611], ["Ti", 0.1833, 0.0727, 0.8909], ["Ti", 0.991, 0.6804, 0.8171], ["O", 0.6661, 0.8453, 0.8628], ["O", 0.3051, 0.6339, 0.96], ["O", 0.3242, 0.0411, 0.6936], ["O", 0.9688, 0.3059, 0.6978], ["O", 0.5178, 0.3246, 0.6962], ["Ti", 0.4963, 0.1516, 0.6731], ["O", 0.2189, 0.4881, 0.8085], ["O", 0.6404, 0.5675, 0.8659], ["O", 0.683, 0.8882, 0.644], ["O", 0.9975, 0.2055, 0.7951], ["O", 0.4919, 0.4863, 0.6477], ["O", 0.0334, 0.1135, 0.7418], ["O", 0.9303, 0.3137, 0.8431], ["O", 0.3234, 0.8114, 0.7077], ["Ti", 0.8415, 0.9491, 0.8847], ["O", 0.464, 0.648, 0.8399], ["O", 0.8034, 0.12, 0.9604], ["O", 0.9973, 0.0388, 0.9607], ["O", 0.059, 0.9264, 0.6983], ["O", 0.945, 0.5006, 0.7986], ["Ti", 0.6899, 0.6768, 0.7756], ["O", 0.3277, 0.6866, 0.6477], ["Ti", 0.6512, 0.7653, 0.7138], ["Ti", 0.3786, 0.4886, 0.8168], ["Ti", 0.9411, 0.9621, 0.7206], ["O", 0.8239, 0.635, 0.7885], ["O", 0.4874, 0.9768, 0.7593], ["Ti", 0.6483, 0.6495, 0.9428], ["O", 0.5928, 0.7283, 0.9138], ["O", 0.8196, 0.6625, 0.9622], ["O", 0.4286, 0.8309, 0.9262], ["O", 0.2245, 0.6797, 0.759], ["O", 0.1101, 0.3861, 0.7477], ["O", 0.4153, 0.1235, 0.811], ["O", 0.1608, 0.21, 0.6897], ["B", 0.1421, 0.9399, 0.7787], ["Ti", 0.6216, 0.9356, 0.94], ["O", 0.2075, 0.8405, 0.9621], ["Ti", 0.82, 0.5112, 0.941], ["Ti", 0.6631, 0.4852, 0.6743], ["O", 0.8081, 0.8059, 0.7405], ["O", 0.2382, 0.3786, 0.6455], ["O", 0.6994, 0.357, 0.9596], ["O", 0.1073, 0.6361, 0.8389]]}, "definitions": "The barrier for holes is the channel's valence edge less the insulator's, and that for electrons is the insulator's conduction edge less the channel's. By our own rule, the glass's valence edge passes over one filled level for every 20 anions, which in oxides usually puts it 0.2 to 0.7 eV under the highest, and with nitrogen can put it further. Its conduction edge passes over up to as many empty levels that are spread over fewer than ten atoms.", "run_times": ["r²SCAN and HSE06 on the channel's crystal (4 atoms): 11 s on 16 vCPUs (Intel Xeon).", "melt, quench and vibrations of the glass with PET-MAD, 6 runs (106 atoms): 2,119 to 2,227 s each on 4 vCPUs (AMD EPYC).", "r²SCAN relaxation of the glass in the DFT code, 6 runs (106 atoms): 169 to 763 s each on 16 vCPUs (AMD EPYC, Intel Xeon).", "levels of the glass in the DFT code, once with HSE06 and twice with dielectric-dependent PBE0, 6 runs (106 atoms): 281 to 658 s each on 16 vCPUs (AMD EPYC, Intel Xeon).", "melt and quench of the insulator on the channel with PET-MAD, 10 runs (289 atoms): 703 to 2,804 s each on 16 vCPUs (AMD EPYC, Intel Xeon).", "r²SCAN relaxation of the stack in the DFT code, 10 runs (379 atoms): 392 to 1,318 s each on 16 vCPUs (AMD EPYC, Intel Xeon)."]}